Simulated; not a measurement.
{"subject": "Diffusion of one Co adatom on Ir(111) with a quarter monolayer of C", "series": ["Adatoms on Ir(111) with a quarter monolayer of C, in which the adatom changes", "Co adatoms on Ir(111), with a quarter monolayer of an adsorbate, in which the adsorbate changes"], "substrate": "The cell has Ir₆₄C₄ and one adatom, in 10.84 × 10.84 Å at 60°, and is 23.5 Å high. It was cut from the fcc crystal (a = 3.834 Å in r²SCAN+rVV10), with close-packed rows along x, and its lowest 32 atoms are held. The added element's arrangement is a chosen model, p(2×2) and begun in the fcc hollows, and wasn't compared with others, such as mixed, clustered or misfitted ones. The clean slab was relaxed in each semilocal method, also from one random shake, which found nothing lower by over 0.02 eV. The lowest site's slab was also relaxed without its adatom. It ended under that clean slab, by 1.12 eV in r²SCAN+rVV10 (with atoms moved by up to 1.6 Å), 1.15 eV in PBEsol (with atoms moved by up to 1.6 Å) and 1.03 eV in RPBE (with atoms moved by up to 1.6 Å). So there adsorption energies count from that reconstructed layer, which this cell's size may select, and whose arrangement the site may or may not share. The clean surface's other values, the changes from it and the names of places are of the first structure. No other reconstruction was tried, whatever the real face does.", "method": {"r²SCAN+rVV10": "Plane-wave PAW in the DFT code, with a cutoff of 570 eV (the middle of a smooth one), 3 × 3 k-points centred on Γ, Gaussian smearing of 0.15 eV extrapolated to zero, and a dipole correction. Spin is collinear, with a free moment. Each site and saddle is converged to 0.03 eV/Å on DFT's own forces, and each saddle's DFT curvature along its path is negative or nearly zero, unless a doubt says otherwise. Forces had an SCF tolerance of 1e-6 eV an atom, which is looser than the default. Each energy had the default, and the program's search for lower electronic states.", "PBEsol": "Converged in the same way at its own lattice constant (-0.1%), with a cutoff of 420 eV. Its points began at r²SCAN+rVV10's, and it had no search of its own for other sites or paths.", "RPBE": "Converged in the same way at its own lattice constant (+1.4%), with a cutoff of 420 eV. Its points began at r²SCAN+rVV10's, and it had no search of its own for other sites or paths.", "search": "The learned potential PET-OMat-S v1.0.0, corrected to this case's 65 r²SCAN+rVV10 points, proposed the structures. From 10 unlike places it found 36 sites and traced 204 paths between sites. Exchange with the surface's atoms isn't covered. Every energy here is DFT's, but which sites a saddle joins, and the stability of each point in other directions, rest on that corrected potential.", "left_out": "The energies have no zero-point or thermal part, and no spin–orbit coupling. The cell is neutral, and the surface has no defects but those named."}, "known_errors": ["No measurement on a strained, capped, alloyed or partly covered metal was compared. Against 87 measured barriers on flat faces, mostly of metals, r²SCAN+rVV10's median error is 26% (0.08 eV), more often too high than too low, which misses our mark of 20%. Between cases that share an adatom or a substrate and differ by over 0.1 eV, it has the right order in 169 of 186 pairs, with a mean error of 47% of the mean difference. The measurements have errors too, and those of different laboratories sometimes differ severalfold. On the 67 that all three have, the median errors are 25% in r²SCAN+rVV10, 26% in PBEsol and 19% in RPBE.", "Against 26 measured adsorption energies of metal atoms, nearly all on metals, r²SCAN+rVV10's median error is 26% (0.53 eV; always guessing the measured median gives 15%), and it binds too strongly in 21. That misses our mark of 10%.", "A harder search from other starts, begun on another potential, was made for 24 random cases of this sort. It changed none of 31 barriers by over 0.03 eV, and 2 more had a value in only one of the searches. Rearranged structures are only met by chance, and it met one over 0.1 eV below the usual search's lowest in 1 of those cases. In one its lowest site was 1.6 eV (20%) higher.", "In 15 random cases on flat metals, two more layers with a finer k-mesh and more vacuum changed barriers by a mean of 0.01 eV (2% of their mean size) and at most 0.03 eV, and adsorption energies by a mean of 0.04 eV (1% or less of their mean size) and at most 0.14 eV. In 1 case the larger cell gave no barrier. In one more the two cells' lowest sites were unlike structures, 2.8 eV apart.", "In 11 random cases on flat metals, a wider cell changed barriers by a mean of 0.01 eV (3% of their mean size) and at most 0.07 eV, and adsorption energies by a mean of 0.04 eV (1% of their mean size) and at most 0.11 eV. In one more the two cells' lowest sites were unlike structures, 1.1 eV apart."], "meanings": "An adsorption energy is from the clean slab and the free atom, and is negative where the atom binds. A barrier for hopping is the highest saddle on the lowest route that was found from the adatom's lowest site to a copy of it, less that site's energy. A structure counts as rearranged, and not as a site, if an atom of the slab has left its place, or if the adatom lies over 2 Å below where it would touch the slab from above (by covalent radii). The capping C isn't counted in that height, so a site may lie between the caps or under them. At a site the C may have moved to the next hollow, but not off the slab.", "doubts": ["Some of these results are doubtful; see the notes after them."], "energies_eV": {"barrier for hopping, in the easiest direction": {"r²SCAN+rVV10": 1.379, "PBEsol": 1.821, "RPBE": 1.457}, "adsorption energy": {"r²SCAN+rVV10": -4.897, "PBEsol": -5.833, "RPBE": -4.391}}, "agreement_between_methods": ["The barrier for hopping spans 0.442 eV among these 3 methods, or 28% of their mean size.", "The adsorption energy spans 1.442 eV among these 3 methods, or 29% of their mean size.", "They agree on the sign of each energy that more than one of them gives."], "rates_per_second": {"about": "At 25, 100, 250 and 400 °C, for crossing one copy of that saddle from the site that its barrier counts from, by transition-state theory with no tunnelling or recrossing. Every method takes r²SCAN+rVV10's prefactors, which treat the adatom alone, on a held slab, as a quantum harmonic oscillator. The prefactors haven't been checked against measurements, and an error of 0.1 eV in a barrier changes a rate 49-fold at 25 °C and 5.6-fold at 400 °C.", "hopping, in the easiest direction": {"prefactor": "1.2e13, 1.2e13, 1.1e13, 1.1e13 (from vibrations of 4.2, 7.9 and 8.2 THz at the site, and 3.2 and 7.6 THz across the saddle)", "r²SCAN+rVV10": "5.9e-11, 2.8e-6, 5.9e-1, 5.4e2", "PBEsol": "2.0e-18, 3.0e-12, 3.3e-5, 2.6e-1", "RPBE": "2.9e-12, 2.5e-7, 1.1e-1, 1.4e2", "fastest_over_slowest": "3.0e7, 9.3e5, 1.8e4, 2.0e3"}}, "routes_in_r²SCAN+rVV10": {"barrier for hopping, in the easiest direction": "Routes of this height span the whole plane. On the corrected potential one of them has 6 moves, of 0.0, 2.6, 0.0, 0.5, 2.6 and 0.5 Å, and advances by (-5.4, 0.0) Å. A move of under 0.3 Å is the surface's own rearrangement, such as a dimer's flip."}, "sites_and_saddles_in_r²SCAN+rVV10": {"lowest site": {"nearest_neighbours_A": "2 C at 1.82, 1 Ir at 2.56, 1 Ir at 2.60, 1 Ir at 2.62", "height_over_the_clean_slab's_outermost_atom_A": 0.96, "most_displaced_atom_of_the_slab": "C, by 1.59 Å, with its neighbours 1 Ir at 1.92, 2 Ir at 1.93 Å", "adatom's_Bader_charge_e": 0.72, "adatom's_Hirshfeld_moment_muB": 1.6, "cell's_moment_muB": 1.86, "change_in_the_work_function_eV": -0.63, "atoms_around_the_adatom_A": "Co 0.00 0.00 0.00; C 1.35 0.96 -0.76; C -0.16 -1.64 -0.78; Ir 1.38 -0.80 -2.00; Ir -0.07 1.63 -2.02; Ir -1.48 -0.78 -2.01; Ir 2.68 1.57 -2.00; Ir -0.04 -3.12 -2.00; Ir -2.71 1.54 -2.09"}, "saddle of the hop": {"energy_over_the_lowest_site_eV": 1.379, "nearest_neighbours_A": "1 C at 1.92, 1 Ir at 2.36", "height_over_the_clean_slab's_outermost_atom_A": 1.21, "most_displaced_atom_of_the_slab": "C, by 1.57 Å, with its neighbours 1 Ir at 1.93, 1 Ir at 1.94, 1 Ir at 1.95 Å", "adatom's_Bader_charge_e": 0.74, "adatom's_Hirshfeld_moment_muB": 2.14, "cell's_moment_muB": 2.37, "change_in_the_work_function_eV": -0.98, "adatom's_rough_share_of_the_motion_along_the_path": 0.98, "atoms_around_the_adatom_A": "Co 0.00 0.00 0.00; C 0.00 -1.64 -0.99; Ir 0.00 -0.11 -2.36; C -2.73 1.47 -1.19; C 2.73 1.47 -1.19; Ir -1.31 2.29 -2.25; Ir 1.31 2.29 -2.25; Ir -2.73 -0.13 -2.27; Ir 2.74 -0.13 -2.27; Ir -1.36 -2.45 -2.20; Ir 1.36 -2.45 -2.20"}, "other site 1": {"energy_over_the_lowest_site_eV": 0.122, "nearest_neighbours_A": "1 C at 1.82, 1 C at 1.83, 1 Ir at 2.54, 1 Ir at 2.60, 1 Ir at 2.61", "height_over_the_clean_slab's_outermost_atom_A": 0.96, "most_displaced_atom_of_the_slab": "C, by 1.57 Å, with its neighbours 1 Ir at 1.93, 2 Ir at 1.94 Å", "adatom's_Bader_charge_e": 0.73, "adatom's_Hirshfeld_moment_muB": 1.61, "cell's_moment_muB": 1.9, "change_in_the_work_function_eV": -0.63, "atoms_around_the_adatom_A": "Co 0.00 0.00 0.00; C 1.51 0.68 -0.76; C -1.51 0.68 -0.79; Ir 0.00 1.56 -2.00; Ir 1.39 -0.90 -2.01; Ir -1.40 -0.87 -2.02; Ir 2.75 1.51 -1.98; Ir -2.77 1.53 -1.98; Ir 0.03 -3.17 -2.01"}, "other site 2": {"energy_over_the_lowest_site_eV": 0.278, "nearest_neighbours_A": "2 C at 1.83, 1 Ir at 2.54, 2 Ir at 2.61", "height_over_the_clean_slab's_outermost_atom_A": 0.95, "most_displaced_atom_of_the_slab": "C, by 1.57 Å, with its neighbours 1 Ir at 1.92, 1 Ir at 1.93, 1 Ir at 1.94 Å", "adatom's_Bader_charge_e": 0.73, "adatom's_Hirshfeld_moment_muB": 1.61, "cell's_moment_muB": 1.79, "change_in_the_work_function_eV": -0.62, "atoms_around_the_adatom_A": "Co 0.00 0.00 0.00; C 1.50 0.69 -0.78; C -1.50 0.69 -0.79; Ir 0.00 1.53 -2.03; Ir -1.40 -0.86 -2.03; Ir 1.42 -0.90 -2.00; Ir 2.76 1.53 -1.99; Ir -2.77 1.55 -1.99; Ir 0.06 -3.17 -2.01"}}, "clean_surface": {"work_function_eV": {"r²SCAN+rVV10": 5.77, "PBEsol": 5.72, "RPBE": 5.51}, "top_layer's_d_band_centre_from_the_Fermi_level_eV": {"r²SCAN+rVV10": {"Ir": -2.41}}}, "free_atom": {"moment_muB": {"r²SCAN+rVV10": 3.0, "PBEsol": 3.0, "RPBE": 3.0}}, "notes_on_the_results": {"doubts": ["The search in r²SCAN+rVV10 stopped at its limit of paths or time, with rival routes untraced, so a barrier may be too high, and the direction that is called the easiest is only the easiest that was found.", "r²SCAN+rVV10 converged on a lower saddle than the one given, which the search's last paths don't include, so it may have missed a lower route."]}, "run_times": ["r²SCAN+rVV10 relaxation of a bulk metal in the DFT code (1 atoms): 12 s on 8 vCPUs (AMD EPYC).", "r²SCAN+rVV10 relaxation of a clean slab (68 atoms): 548 s on 16 vCPUs (AMD EPYC).", "search for sites and paths on the learned potential PET-OMat-S v1.0.0 (69 atoms): 117 s on 8 vCPUs (AMD EPYC).", "r²SCAN+rVV10 single points that steer the search in the DFT code, 14 runs (69 atoms): 232 to 1,666 s each on 16 vCPUs (AMD EPYC, AMD EPYC 9755, Intel Xeon).", "search for sites and paths on the learned potential PET-OMat-S v1.0.0, corrected to the DFT points so far (69 atoms): 2,338 s on 8 vCPUs (AMD EPYC).", "search for sites and paths on the learned potential PET-OMat-S v1.0.0, corrected to the DFT points so far, 6 runs (69 atoms): 2,498 to 7,690 s each on 16 vCPUs (AMD EPYC, Intel Xeon).", "r²SCAN+rVV10 points that settle a minimum, and its search for lower states, in the DFT code, 3 runs (69 atoms): 595 to 889 s each on 16 vCPUs (AMD EPYC, Intel Xeon).", "r²SCAN+rVV10 points that settle a saddle, and its search for lower states, in the DFT code, 7 runs (69 atoms): 989 to 4,812 s each on 16 vCPUs (AMD EPYC, Intel Xeon).", "r²SCAN+rVV10 single point of a clean slab, with the search for lower states, in the DFT code (68 atoms): 1,200 s on 16 vCPUs (Intel Xeon).", "r²SCAN+rVV10 states of a free atom in the DFT code (1 atoms): 275 s on 8 vCPUs (AMD EPYC).", "r²SCAN+rVV10 single points for the adatom's vibrations in the DFT code, 2 runs (69 atoms): 43 to 74 s each on one H100.", "PBEsol relaxation of a bulk metal in the DFT code (1 atoms): 8 s on 8 vCPUs (AMD EPYC).", "PBEsol relaxation of a clean slab, 2 runs (68 atoms): 50 to 754 s each on 16 vCPUs (Intel Xeon).", "PBEsol single point of a clean slab, with the search for lower states, in the DFT code (68 atoms): 296 s on 16 vCPUs (Intel Xeon).", "PBEsol states of a free atom in the DFT code (1 atoms): 26 s on 8 vCPUs (AMD EPYC).", "PBEsol points that settle a saddle, and its search for lower states, in the DFT code (69 atoms): 36 s on one H100.", "PBEsol points that settle a minimum, and its search for lower states, in the DFT code, 3 runs (69 atoms): 28 to 33 s each on one H100.", "RPBE relaxation of a bulk metal in the DFT code (1 atoms): 9 s on 8 vCPUs (AMD EPYC).", "RPBE relaxation of a clean slab, 2 runs (68 atoms): 33 to 386 s each on 16 vCPUs (AMD EPYC).", "RPBE single point of a clean slab, with the search for lower states, in the DFT code (68 atoms): 338 s on 16 vCPUs (Intel Xeon 6975P-C).", "RPBE states of a free atom in the DFT code (1 atoms): 30 s on 8 vCPUs (AMD EPYC).", "RPBE points that settle a saddle, and its search for lower states, in the DFT code (69 atoms): 50 s on one H100.", "RPBE points that settle a minimum, and its search for lower states, in the DFT code, 3 runs (69 atoms): 28 to 38 s each on one H100.", "r²SCAN+rVV10 relaxation of a clean slab (68 atoms): 22 s on one H100.", "r²SCAN+rVV10 single point of a clean slab, with the search for lower states, in the DFT code (68 atoms): 47 s on one H100.", "PBEsol relaxation of a clean slab (68 atoms): 20 s on one H100.", "PBEsol single point of a clean slab, with the search for lower states, in the DFT code (68 atoms): 35 s on one H100.", "RPBE relaxation of a clean slab (68 atoms): 21 s on one H100.", "RPBE single point of a clean slab, with the search for lower states, in the DFT code (68 atoms): 29 s on one H100."]}